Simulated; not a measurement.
{"formula": "MoMn2Pt9", "space_group": "P4/mmm", "property": "relaxed structure and formation energy", "method": {"name": "r²SCAN", "program": "our DFT code", "known_error": "On magnetic metals in our tests, it missed measured formation enthalpies by 0.08 eV per atom and volumes by 2% on average. Its competing phases and elements may have used any of our builds. Put on one zero, their energies agreed within 0.13 meV per atom in nine of ten, but about one magnetic run in fifty ended in another state."}, "notes": ["A learned potential took the relaxation's first steps, and DFT finished it. No distortion of lower symmetry was looked for, except any that an order of spins or orbitals brings, so the crystal may be unstable against one.", "The values with spin–orbit coupling rest on a further run, with no atom moved and the spins started along c. All the others leave it out. In our tests on six compounds, our DFT code and VASP differed by 0.01 eV per atom on average in the coupling's effect on the formation energy.", "The hull is built from a list of measured and predicted phases of these elements, in the same method. Most of those were relaxed by a learned potential and then loosely by DFT, which in a few left the potential's cell as it was.", "In our tests the cohesive energies of 22 transition metals missed by 0.4 eV per atom on average, and a compound carries its elements' errors in proportion.", "The states at the Fermi level are averaged over about 0.1 eV.", "A label such as Pt1 counts that element's sites, in the structure's order.", "The formation energy is relative to bcc Mo, antiferromagnetic δ-Mn (lower in r²SCAN than its usual form) and fcc Pt.", "Our list of phases has no other structure of this formula, so none was compared.", "r²SCAN can give a metal moments that are too large, or that the real one lacks, and can choose the wrong order."], "values": {"formation_energy_eV_per_atom": -0.442, "energy_above_hull_meV_per_atom": 8, "cohesive_energy_eV_per_atom": 5.71, "band_gap_eV": 0.0, "states_at_fermi_level_per_eV_per_atom": 0.7, "unenhanced_sommerfeld_coefficient_mJ_per_K2_per_mol_of_atoms": 1.66, "density_g_per_cm3": 17.99, "volume_Å3_per_atom": 15.09, "magnetic_order": "ferromagnetic", "kind_of_order_is_decided_in_this_method": true, "net_moment_μB_per_formula_unit": 10.6, "formation_energy_with_spin_orbit_eV_per_atom": -0.422, "band_gap_with_spin_orbit_eV": 0.0, "states_at_fermi_level_with_spin_orbit_per_eV_per_atom": 0.74, "dimensions_of_bonding": 3, "is_polar": false, "nearest_neighbours_Å": {"Mn–Pt": 2.74, "Mo–Pt": 2.75, "Pt–Pt": 2.75}, "neighbours": {"Mo": "12 Pt (8 at 2.75 and 4 at 2.77 Å) [cuboctahedron]", "Mn": "12 Pt (4 at 2.74, 4 at 2.77 and 4 at 2.83 Å) [cuboctahedron]", "Pt1": "8 Pt at 2.75 Å and 4 Mo at 2.77 Å [cuboctahedron]", "Pt2": "4 Mn at 2.74 Å and 8 Pt (4 at 2.77 and 4 at 2.78 Å) [cuboctahedron]", "Pt3": "4 Mn at 2.77 Å and 8 Pt (4 at 2.78 and 4 at 2.79 Å) [cuboctahedron]", "Pt4": "2 Mo at 2.75 Å, 8 Pt (2 at 2.75, 4 at 2.77 and 2 at 2.79 Å) and 2 Mn at 2.83 Å [cuboctahedron]"}, "shortest_distances_of_other_pairs_Å": {"Mn–Mn": 3.83, "Mo–Mo": 3.92, "Mo–Mn": 3.98}, "lowest_mixture_of_other_formulas": [{"formula": "MnPt3", "space_group": "Pm-3m", "share_of_atoms": 0.667, "formation_energy_eV_per_atom": -0.515, "structure_is_from": "the Materials Project"}, {"formula": "MoPt4", "space_group": "I4/m", "share_of_atoms": 0.208, "formation_energy_eV_per_atom": -0.279, "structure_is_by_analogy": true}, {"formula": "MoPt2", "space_group": "Immm", "share_of_atoms": 0.125, "formation_energy_eV_per_atom": -0.387, "structure_is_from": "the Materials Project"}], "energy_above_that_mixture_meV_per_atom": 8}, "structure": {"cell": {"a": 3.92, "c": 11.787}, "sites": [["Mo", "1a", 0, 0, 0], ["Mn", "2g", 0, 0, 0.3375], ["Pt", "1c", 0.5, 0.5, 0], ["Pt", "2e", 0, 0.5, 0.5], ["Pt", "2h", 0.5, 0.5, 0.3327], ["Pt", "4i", 0, 0.5, 0.1641]], "relaxed_in": "r²SCAN", "before_relaxation": {"source": "a calculated one from the Alexandria database", "space_group": "P4/mmm", "cell": {"a": 3.945, "c": 11.851}, "sites": [["Mo", "1a", 0, 0, 0], ["Mn", "2g", 0, 0, 0.3377], ["Pt", "1c", 0.5, 0.5, 0], ["Pt", "2e", 0, 0.5, 0.5], ["Pt", "2h", 0.5, 0.5, 0.3329], ["Pt", "4i", 0, 0.5, 0.1647]]}}, "run_times": {"relaxation_and_ground_state": ["The learned potential PET-OMat, first guess at the structure, which DFT may not use (12 atoms): 9 s on 4 vCPUs (AMD EPYC).", "Our DFT code, r²SCAN single point, 4 runs (12 atoms, spin-polarised): from 16 s (50 k-points) to 42 s (256 k-points, light settings) on 4 vCPUs (AMD EPYC), summing to 2.0 min.", "Our DFT code, r²SCAN single point, 14 runs (spin-polarised): from 13 s (24 atoms, 128 k-points, light settings) to 63 s (48 atoms, 64 k-points, light settings) on 16 vCPUs, summing to 6.5 min.", "Our DFT code, r²SCAN relaxation (12 atoms, 196 k-points, spin-polarised, 5 steps): 9 s on 16 vCPUs (AMD EPYC).", "Our DFT code, r²SCAN single point with band energies (12 atoms, 648 k-points, bands at 126 k-points, spin-polarised): 34 s on 16 vCPUs (AMD EPYC).", "Our DFT code, r²SCAN single point with density of states (12 atoms, 128 k-points, 1,024-point k-mesh for the density of states, spin-polarised): 18 s on 16 vCPUs (AMD EPYC).", "Our DFT code, r²SCAN+SOC single point with density of states (12 atoms, 128 k-points, 1,024-point k-mesh for the density of states): 51 s on 16 vCPUs (Intel Xeon).", "Together these used 2.4 vCPU-hours."]}}